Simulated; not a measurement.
{"formula": "SrPdZrTe3", "space_group": "P2_1/m", "property": "optical response and colour of a metal", "method": {"name": "r²SCAN+rVV10", "program": "dft", "known_error": "In our tests on 21 metals, its reflectance near 633 nm missed the measured one by 4 percentage points in the median, but by 19 to 28 in copper, TiN and AuAl₂, and in an earlier test by 38 in VN."}, "notes": ["The spectrum is that of independent particles, without local fields or spin–orbit coupling. The free electrons' damping isn't calculated, but taken as 0.1 eV. The transitions between bands are smeared by 0.1 eV, and their lifetimes, which would smooth peaks and dips, are left out.", "A reflectance is a flat surface's at normal incidence, and the colour is that of its mirror reflection in daylight. They and ε are means over polarisations. The film is free-standing and has that mean ε, and the sunlight is AM1.5G. The sphere is far smaller than the wavelength, and a value for a range is a mean over photon energy. The dip is the lowest clear local minimum from 390 to 750 nm, and its place is only rough."], "caution": "Some of these results are doubtful; see the notes after them.", "values": {"unscreened_plasma_energy_of_free_electrons_eV": null, "polarisation_of_plasmon_and_onset": "none, as they are those of the mean ε", "lowest_plasmon_eV": null, "interband_onset_eV": null, "reflectance_percent": {"450 nm": 38, "550 nm": 35, "633 nm": 39, "650 nm": 38}, "permittivity_at_633_nm": {"ε1": 13, "ε2": 10}, "dip_in_reflectance": {"wavelength_nm": 530, "reflectance_percent": 35}, "interband_ε2": {"0.5 eV": 1.9, "0.75 eV": 2.1, "1 eV": 3.6, "1.25 eV": 5.8, "1.5 eV": 5.7, "2 eV": 11, "3 eV": 10, "5 eV": 9.9}, "colour_CIELAB": {"L*": 67, "a*": 4, "b*": -2, "C*": 4}, "sunlight_absorbed_by_an_opaque_piece_percent": 64, "daylight_through_a_10_nm_film_percent": 39, "width_of_hyperbolic_range_eV": 0.0, "absorption_of_a_small_sphere_in_water_um2_per_um3": {"400 to 700 nm": 10, "700 to 1350 nm": 2.5}, "mean_interband_ε2_from_800_to_2500_nm": 3.9}, "structure": {"cell": {"a": 8.083, "b": 4.152, "c": 10.407, "beta": 107.8}, "sites": [["Sr", "2e", 0.246, 0.25, 0.2024], ["Pd", "2e", 0.4144, 0.25, 0.8915], ["Zr", "2e", 0.7915, 0.25, 0.3161], ["Te", "2e", 0.4355, 0.25, 0.641], ["Te", "2e", 0.7751, 0.25, 0.045], ["Te", "2e", 0.9302, 0.25, 0.6253]], "relaxed_in": "r²SCAN+rVV10", "starting_structure": "a calculated one from the Alexandria database"}, "ground_state": {"method": "r²SCAN+rVV10", "program": "dft", "energy_above_hull_meV_per_atom": 25, "magnetic_order": "none"}, "notes_on_the_results": {"notes": ["In this method it is a semimetal, whose few free carriers depend on how the Fermi level is smeared. Their plasma energy comes out about 0.8 eV (1.0 along b, 0.8 at 7° from a and 0.5 nearly perpendicular to the ab plane), which is too rough to count as a value, and the plasmon gets none either.", "Up to 8 eV, the mean ε₂ of the transitions between bands has local peaks of 11 at 2.1 eV, 11 at 2.8 eV and 11 at 4.8 eV. It is already over 1 at 0.3 eV, the lowest energy that is looked at, so no onset is given.", "At 633 nm, depending on the polarisation, the reflectance runs from 35 to 42%, a contrast of 7 points.", "The absorption of a small sphere of it in water has no strong, clear peak between 0.5 and 5 eV, but rises to 44 μm² per μm³ by 5 eV. The sphere's plasmon needs ε₁ near −3.5 and a small ε₂.", "From 5.06 eV to 7.09 eV, ε₁ is negative for one polarisation and positive for another, and that is the widest of several such stretches. But to count as hyperbolic it has to be larger in size than ε₂ in both, and no such range is 0.05 eV wide. Within that stretch it comes nearest at 5.47 eV, where ε is −1.0 + 6.8i at 46° from c and 1.5 + 9.5i at 28° from a.", "The remaining notes are on the crystal's structure and ground state.", "The ground state's bands, in r²SCAN+rVV10, touch or overlap only slightly, and that functional can close a real gap."]}, "run_times": {"this_property": ["r²SCAN+rVV10 single point with independent-particle optics (12 atoms, 168 k-points, 84-point k-mesh for the optics, 210 bands, k·p interpolation between the k-points): 69 s on 16 vCPUs (AMD EPYC)."]}}